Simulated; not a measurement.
{"formula": "CaBe2N2", "space_group": "I4/mcm", "property": "band gap", "method": {"name": "HSE06, without phonons or spin–orbit coupling, but for the values that name the coupling", "program": "dft", "known_error": "In our tests on 150 semiconductors to which it gave 1 to 4 eV, HSE06 missed the measured gap by 0.3 eV on average, and was up to about 1 eV too narrow in ionic ones."}, "notes": ["HSE06's band edges were sought on its k-mesh, at points where the ground state's bands lie at or near their edges, and where its own levels pointed to a narrower gap. So a place that symmetry doesn't fix is usually taken from those bands, and is only rough.", "Coordinates of k are in the reciprocal axes of the conventional cell."], "structure": {"cell": {"a": 5.534, "c": 6.843}, "sites": [["Ca", "4a", 0, 0, 0.25], ["Be", "8h", 0.1259, 0.6259, 0], ["N", "8h", 0.3305, 0.8305, 0]], "relaxed_in": "r²SCAN", "starting_structure": "a measured one from the Crystallography Open Database"}, "values": {"band_gap_eV": 3.68, "gap_type": "indirect", "valence_top_at": "zone-boundary point k = (0, 0, 1)", "conduction_bottom_at": "near k = (0, 0, 0.56)", "least_direct_gap_eV": 3.79, "least_direct_gap_at": "near k = (0, 0, 0.58)", "band_gap_with_spin_orbit_eV": 3.68}, "ground_state": {"method": "r²SCAN", "program": "dft", "energy_above_hull_meV_per_atom": 0, "band_gap_eV": 2.91, "magnetic_order": "none"}, "notes_on_the_results": {"notes": ["Spin–orbit coupling doesn't change the gap in r²SCAN on this structure, and so is taken not to change HSE06's."]}, "run_times": {"this_property": ["HSE06 single point with band energies (10 atoms, 5×5×5 k-mesh, bands at 5 k-points): 10 s on 16 vCPUs (AMD EPYC).", "r²SCAN+SOC single point with band energies (10 atoms, 5×5×5 k-mesh, with a search for the band edges over many further k-points): 6 s on 16 vCPUs (AMD EPYC).", "Together these used 4.3 vCPU-minutes.", "Of these, the runs added for a study of the band edges with spin–orbit coupling (methods run: r²SCAN+SOC) used 96 vCPU-seconds.", "A calculation may also rest on runs that weren't added for it."]}}